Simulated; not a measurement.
{"formula": "Sr4MgRu3O12", "space_group": "Im-3m", "property": "altermagnetism and spin splitting", "method": {"name": "r²SCAN", "program": "dft", "known_error": "Its classing of a given order agreed with a second analysis for all 137 antiferromagnets in our tests, so it is as sure as the calculated order and structure."}, "notes": ["These values belong to the calculated collinear order, which may well not be the real one, and another order would have others.", "The remaining notes are on the crystal's structure and ground state.", "Without a U, r²SCAN can turn an insulating oxide or halide with moments into a metal.", "r²SCAN can give a metal moments that are too large, or that the real one lacks, and can choose the wrong order."], "caution": "The crystal's structure or ground state is in some doubt; see the notes after the results.", "structure": {"cell": {"a": 7.872}, "sites": [["Sr", "8c", 0.25, 0.25, 0.25], ["Mg", "2a", 0, 0, 0], ["Ru", "6b", 0, 0.5, 0.5], ["O", "12d", 0.25, 0, 0.5], ["O", "12e", 0.2573, 0, 0]], "relaxed_in": "r²SCAN", "starting_structure": "a calculated one from the Alexandria database"}, "values": {"is_altermagnet": false, "largest_spin_moment_within_a_sphere_μB": 1.35}, "ground_state": {"method": "r²SCAN", "program": "dft", "energy_above_hull_meV_per_atom": 41, "magnetic_order": "antiferromagnetic"}, "notes_on_the_results": {"notes": ["In the calculated order, spins are opposed in 1/3 of the Ru–Ru pairs at 3.94 Å and in 2/3 at 5.57 Å. The real crystal's pattern can be another.", "It isn't an altermagnet, since a translation takes one spin's atoms to the other's, which makes the two spins' bands the same at every k-point. None of the orders that were searched is one.", "The remaining notes are on the crystal's structure and ground state.", "In its magnetic order, a distortion strains the crystal by up to 1.1% and shifts atoms by up to 0.03 Å, which is averaged out in the structure that is given.", "The ground state leaves out spin–orbit coupling, which is strong on Ru, and can change or remove the moments, and with them the order and any gap."]}}